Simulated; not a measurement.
{"formula": "Ca5RhAu4", "space_group": "P4/mmm", "property": "electric field gradients and quadrupole couplings", "method": {"name": "r²SCAN", "program": "dft", "known_error": "These runs use's own PAW data, which differ from the ground state's."}, "notes": ["The gradients are for atoms at rest. Vzz is the tensor's principal value of largest size. A coupling is the size of eQVzz/h, for the isotope's tabulated quadrupole moment Q (Stone, IAEA, INDC(NDS)-0833, 2021). A site's number counts its element's sites in the structure's order.", "Spin–orbit coupling is left out, which can move the gradients at and beside Au. In our tests it moved some heavy elements' by next to nothing, and Bi's in Bi₂Se₃ by over half."], "caution": "Some of these results are doubtful; see the notes after them.", "structure": {"cell": {"a": 3.557, "c": 17.897}, "sites": [["Ca", "1a", 0, 0, 0], ["Ca", "2g", 0, 0, 0.2041], ["Ca", "2g", 0, 0, 0.4093], ["Rh", "1d", 0.5, 0.5, 0.5], ["Au", "2h", 0.5, 0.5, 0.1022], ["Au", "2h", 0.5, 0.5, 0.307]], "relaxed_in": "r²SCAN", "starting_structure": "a calculated one from the Alexandria database"}, "values": {"sites": {"Ca1": {"Vzz_1e21_V_per_m2": -0.7, "asymmetry": 0.0, "isotope": "43Ca", "quadrupole_coupling_size_MHz": 0.695, "highest_NQR_line_MHz": 0.149}, "Ca2": {"Vzz_1e21_V_per_m2": -0.4, "asymmetry": 0.0, "isotope": "43Ca", "quadrupole_coupling_size_MHz": 0.398, "highest_NQR_line_MHz": 0.085}, "Ca3": {"Vzz_1e21_V_per_m2": 0.8, "asymmetry": 0.0, "isotope": "43Ca", "quadrupole_coupling_size_MHz": 0.789, "highest_NQR_line_MHz": 0.169}, "Rh": {"Vzz_1e21_V_per_m2": 1.47, "asymmetry": 0.0}, "Au1": {"Vzz_1e21_V_per_m2": 5.28, "asymmetry": 0.0, "Vzz_axis": "along c", "isotope": "197Au", "quadrupole_coupling_size_MHz": 69.9, "highest_NQR_line_MHz": 34.9}, "Au2": {"Vzz_1e21_V_per_m2": -6.66, "asymmetry": 0.0, "Vzz_axis": "along c (towards a neighbouring Rh)", "isotope": "197Au", "quadrupole_coupling_size_MHz": 88.1, "highest_NQR_line_MHz": 44.0}}}, "ground_state": {"method": "r²SCAN", "program": "dft", "energy_above_hull_meV_per_atom": 48, "magnetic_order": "none"}, "notes_on_the_results": {"notes": ["At Au1, a coarser mesh of k-points changes the gradient by 10%.", "At Au2, a coarser mesh of k-points changes the gradient by 9%.", "By Löwdin's projections in the DFT code, Au1's d orbitals hold 9.70 electrons, and dxy + dx²−y² − (dxz + dyz)/2 − dz² is 0.00, with z along the axis of Vzz; Au2's d orbitals hold 9.71 electrons, and dxy + dx²−y² − (dxz + dyz)/2 − dz² is +0.01, with z along the axis of Vzz. These counts move charge from anions to cations, so they compare only between sites with like neighbours, and to about 0.03 electron. A positive imbalance makes Vzz more positive, but uneven p orbitals, which aren't counted, often outweigh it.", "The gradient at Au1 and Au2 is less sure than the known error says. Those of linear gold(I) were 11 to 38% too small, and those of square-planar gold(III) up to 1.9 mm/s off, most of all where the measured one is near zero.", "At Ca1, Ca2, Ca3 and Rh, a coarser mesh of k-points may change the gradient by up to a quarter, or by 0.04 × 10²¹ V/m² where it is small."]}, "run_times": {"this_property": ["r²SCAN single point with electric field gradients (10 atoms, 1,734 k-points): 48 s on 4 vCPUs (Intel Xeon).", "r²SCAN single point with electric field gradients on a coarser k-mesh as a check (10 atoms, 900 k-points): 32 s on 4 vCPUs (Intel Xeon).", "r²SCAN single point (10 atoms, 392 k-points): 35 s on 4 vCPUs (AMD EPYC).", "Together these used 7.7 vCPU-minutes."]}}